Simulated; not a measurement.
{"formula": "La4BiAsSe2", "space_group": "P2/m", "property": "optical response and colour of a metal", "method": {"name": "r²SCAN+rVV10", "program": "dft", "known_error": "In our tests on 21 metals, its reflectance near 633 nm missed the measured one by 4 percentage points in the median, but by 19 to 28 in copper, TiN and AuAl₂, and in an earlier test by 38 in VN."}, "notes": ["The spectrum is that of independent particles, without local fields or spin–orbit coupling. The free electrons' damping isn't calculated, but taken as 0.1 eV. The transitions between bands are smeared by 0.1 eV, and their lifetimes, which would smooth peaks and dips, are left out.", "A reflectance is a flat surface's at normal incidence, and the colour is that of its mirror reflection in daylight. They and ε are means over polarisations. The film is free-standing and has that mean ε, and the sunlight is AM1.5G. The sphere is far smaller than the wavelength, and a value for a range is a mean over photon energy.", "r²SCAN+rVV10 misplaces the f levels of La, so the transitions from or to them are unreliable.", "The lowest plasmon is taken as the first energy at which ε₁ rises through zero with an ε₂ under 2, or under 5 if that zero is sharp. The strongest peak of energy loss can lie far higher."], "values": {"unscreened_plasma_energy_of_free_electrons_eV": 3.43, "least_unscreened_plasma_energy_over_polarisations_eV": 3.28, "polarisation_of_plasmon_and_onset": "in the direction in which the crystal conducts best", "lowest_plasmon_eV": 1.33, "interband_onset_eV": null, "width_of_clear_window_above_plasmon_eV": 0.24, "reflectance_percent": {"450 nm": 30, "550 nm": 30, "633 nm": 26, "650 nm": 25}, "permittivity_at_633_nm": {"ε1": 7.7, "ε2": 4.1}, "interband_ε2": {"0.5 eV": 13, "0.75 eV": 5.8, "1 eV": 2.7, "1.25 eV": 1.4, "1.5 eV": 1.2, "2 eV": 4.3, "3 eV": 7.2, "5 eV": 7.8}, "colour_CIELAB": {"L*": 61, "a*": -3, "b*": -2, "C*": 4}, "sunlight_absorbed_by_an_opaque_piece_percent": 63, "daylight_through_a_10_nm_film_percent": 53, "width_of_hyperbolic_range_eV": 0.0, "absorption_of_a_small_sphere_in_water_um2_per_um3": {"400 to 700 nm": 10, "700 to 1350 nm": 16}, "mean_interband_ε2_from_800_to_2500_nm": 3.9}, "structure": {"cell": {"a": 7.605, "b": 4.42, "c": 7.696, "beta": 109.5}, "sites": [["La", "2m", 0.2486, 0, 0.738], ["La", "2n", 0.2578, 0.5, 0.2648], ["Bi", "1a", 0, 0, 0], ["As", "1f", 0, 0.5, 0.5], ["Se", "1e", 0.5, 0.5, 0], ["Se", "1g", 0.5, 0, 0.5]], "relaxed_in": "r²SCAN+rVV10", "starting_structure": "a calculated one from the Alexandria database"}, "ground_state": {"method": "r²SCAN+rVV10", "program": "dft", "energy_above_hull_meV_per_atom": 36, "magnetic_order": "none"}, "notes_on_the_results": {"notes": ["The free electrons' plasma energy is 3.43 eV (3.7 nearly perpendicular to the bc plane, 3.3 along b and 3.3 at 7° from c). The plasmon is given for light polarised in the direction in which the crystal conducts best. With the transitions between bands, the lowest plasmon lies at 1.33 eV, where that polarisation's ε₁ rises through zero and ε₂, with the free electrons' part, is 1.5.", "Up to 8 eV, the mean ε₂ of the transitions between bands has a local peak of 8.4 at 6.5 eV. For light polarised in the direction in which the crystal conducts best, the ε₂ of the transitions between bands is already over 1 at 0.3 eV, the lowest energy that is looked at, so no onset is given. But it falls under 1 higher up. Counting only energies below 5 eV, it stays there longest from 1.28 eV, and that stretch ends at 1.57 eV. It stays under 1 from the plasmon up to 1.57 eV, which is a clear window of 0.24 eV.", "At 633 nm, depending on the polarisation, the reflectance runs from 25 to 27%, a contrast of 3 points by the unrounded values.", "Between 0.5 and 5 eV, a small sphere of it in water absorbs with its most prominent peak at 1.18 eV, where its cross-section for each volume is 54 μm² per μm³ and ε is −3.2 + 2.0i for the polarisation that absorbs most. The sphere's plasmon needs ε₁ near −3.5 and a small ε₂.", "From 6.29 eV to 6.59 eV, ε₁ is negative for one polarisation and positive for another. But to count as hyperbolic it has to be larger in size than ε₂ in both, and no such range is 0.05 eV wide. Within that stretch it comes nearest at 6.46 eV, where ε is −0.99 + 8.4i along b and 0.94 + 8.1i nearly perpendicular to the bc plane."]}, "run_times": {"this_property": ["r²SCAN+rVV10 single point with independent-particle optics (8 atoms, 250 k-points, 168 bands, k·p interpolation between the k-points): 36 s on 16 vCPUs (AMD EPYC)."]}}